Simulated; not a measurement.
{"formula": "Ti2Mn2Sn", "space_group": "Cmmm", "property": "magnetic moments under pressure", "method": {"name": "r²SCAN, from cells of slightly less and more volume with the shape and atoms relaxed, at 0 K", "program": "dft", "known_error": "In our tests of r²SCAN on three strongly magnetic metals, the net moment's fall with pressure was within 12% of the measured one in two of them, but three times too small in YFe₂, and in 29 crystals whose d ln m/d ln V was 1 or more, another meta-GGA found no magnetic order in half, and typically differed by a factor of two in the rest."}, "notes": ["r²SCAN can give V, Cr or Mn moments that are too large, or that the real metal lacks, and may then make it far too soft. In one test, on ten metals in which a third or more of the atoms were of those elements and had at least 1 μB, three bulk moduli were 24 to 43% below the measured ones, and the rest within 18%.", "The values leave out spin–orbit coupling.", "The remaining notes are on the crystal's structure and ground state.", "r²SCAN can give a metal moments that are too large, or that the real one lacks, and can choose the wrong order.", "r²SCAN's large moments on Mn made several metals' volumes over 5% too large in our tests."], "values": {"log_moment_slope_with_log_volume": 1.28, "hydrostatic_bulk_modulus_GPa": 68.6}, "structure": {"cell": {"a": 4.047, "b": 13.606, "c": 3.134}, "sites": [["Ti", "4i", 0, 0.1366, 0], ["Mn", "4j", 0, 0.3051, 0.5], ["Sn", "2c", 0.5, 0, 0.5]], "relaxed_in": "r²SCAN", "starting_structure": "a guess, made by putting other elements into a known structure and scaling its cell"}, "ground_state": {"method": "r²SCAN", "program": "dft", "energy_above_hull_meV_per_atom": 166, "magnetic_order": "ferrimagnetic"}, "notes_on_the_results": {"notes": ["With 2% less and more volume (steps of 0.02 in ln V), and the shape and atoms relaxed, in the same magnetic order, the pressure changes by +1.43 and −1.31 GPa, which is a bulk modulus of 68.6 GPa. Each 1% of volume changes a by 0.90%, b by 0.08% and c by 0.02%.", "The integral of the spin density's size, which is 1.87 μB per atom, changes by −2.65% when squeezed and by +2.47% when stretched, so d ln m/d ln V is 1.28. The net moment changes by −0.053 and +0.074 μB per formula unit.", "The remaining notes are on the crystal's structure and ground state.", "The search of magnetic orders also led to another form, with space group Cmmm and 17.34 Å³ per atom, which is 30 meV per atom lower, and which the energy above the hull doesn't count."]}, "run_times": {"this_property": ["r²SCAN relaxation in a fixed cell, 8 runs (5 atoms, 960 k-points, spin-polarised): from 12 s (3 steps) to 51 s (4 steps) on 16 vCPUs, summing to 3.3 min."]}}